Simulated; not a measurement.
{"formula": "CdS", "space_group": "P6_3mc", "property": "the electronic and static permittivities, Born charges and optical vibrations at Γ", "method": {"name": "the dielectric response, starting from the crystal as relaxed in revPBE+D3", "program": "our DFT code", "run_in": "revPBE+D3", "as_run": ["Our DFT code calculated the response to a field and the vibrations at Γ by perturbation theory in revPBE+D3, for the relaxed crystal. The k-mesh may be coarse for the vibrations. It wasn't refined further, since a small error in their forces would change the static permittivity by under 4%."], "by_quantity": ["birefringence: revPBE+D3, of the electrons alone, at long wavelengths; in size", "refractive index: revPBE+D3, of the electrons alone, at long wavelengths"], "in_general": "Perturbation theory gives the electronic permittivity and, except in most magnets, the Born charges. Where it can't take the ground state's functional, another stands in. Harmonic vibrations give the ions' part. Against measurements, r²SCAN's electronic permittivity was typically 5% off (HSE06's 2%), at worst 31% high or 66% low, and the top frequency 3%. Across 120 crystals, r²SCAN's static permittivity was typically 4% off below 20, and 21% above. Our DFT code gives the electrons' response and force constants. A repeat uses VASP. Our own scripts take slopes where runs give only forces or Berry phases, impose symmetry and sum rules, find the modes, and apply Gonze and Lee's formulas.", "caveats": ["In our tests r²SCAN's ε∞ was 7% above measurement in GaAs, but 29% in Cu₂O, whose band edge has d states."]}, "notes": ["Our DFT code calculated the response to a field and the vibrations at Γ by perturbation theory in revPBE+D3, for the relaxed crystal. The k-mesh may be coarse for the vibrations. It wasn't refined further, since a small error in their forces would change the static permittivity by under 4%."], "caution": "Some of these results are doubtful; see the notes after them.", "structure": {"cell": {"a": 4.131, "c": 6.729}, "sites": [["Cd", "2b", "1/3", "2/3", 0], ["S", "2b", "1/3", "2/3", 0.3761]], "relaxed_in": "revPBE+D3", "starting_structure": "a measured one from the Crystallography Open Database"}, "values": {"electronic_permittivity": 5.82, "static_permittivity": 9.1, "refractive_index": 2.412, "birefringence": 0.02, "lowest_optical_vibration_at_Γ_in_cm⁻¹": 35, "highest_vibration_at_Γ_without_the_longitudinal_shift_in_cm⁻¹": 299, "highest_vibration_at_Γ_with_the_longitudinal_shift_in_cm⁻¹": 299}, "notes_on_the_results": {"notes": ["Electronic permittivity ε∞, with the ions held: 5.79 in the plane of a and b and 5.88 along c, with a mean of 5.82. Well below the gap and above the vibrations, the mean gives a refractive index of 2.412, and the birefringence is 0.020, with the higher index for a field along c. In revPBE+D3, whose gaps are usually too narrow, the least direct gap is only 1.36 eV, so the index and the figures that follow from it may be too large. In our tests r²SCAN's ε∞ was 7% above measurement in GaAs, but 29% in Cu₂O, whose band edge has d states.", "Born charges in e, as means over directions: Cd +2.15, S −2.15. For a shift and a field along c they are +2.21 and −2.21.", "Static permittivity, with the ions free and the cell held: 8.92 in the plane of a and b and 9.46 along c, with a mean of 9.10. Of the 3.28 that the ions add to the mean, 2.09 comes from the vibration at 239 cm⁻¹ (kinetic energy 78% S and 22% Cd) and 1.19 from that at 233 cm⁻¹ (78% S and 22% Cd). The polar vibrations' mean frequency, weighted by what each adds and taken over inverse squares, is 236 cm⁻¹.", "Optical vibrations at Γ, without the longitudinal shift, in cm⁻¹: 35 (×2), 135, 233*, 239* (×2), 253 (×2), 299. Those marked * are infrared-active. The lowest one's kinetic energy is 82% Cd and 18% S, and the highest one's 96% S. With the field that a long polar wave brings, the polar vibrations reach 296 cm⁻¹ at most, so the highest frequency is still the 299 of one that isn't polar."], "on_the_method": {"caveats": ["In revPBE+D3, whose gaps are usually too narrow, the least direct gap is only 1.36 eV, so the index and the figures that follow from it may be too large."]}}, "run_times": {"this_calculation": ["Our DFT code, revPBE+D3 DFPT Γ-point phonons, permittivity and Born charges with their ground state (4 atoms, 320 k-points, 1,568-point k-mesh for the field's response in a reduced basis): 81 s on 4 vCPUs (Intel Xeon)."]}}